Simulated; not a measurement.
{"formula": "Ti5CoGa4", "space_group": "P4/mmm", "property": "altermagnetism and spin splitting", "method": {"name": "r²SCAN", "program": "dft", "known_error": "Its classing of a given order agreed with a second analysis for all 137 antiferromagnets in our tests, so it is as sure as the calculated order and structure."}, "notes": ["The remaining notes are on the crystal's structure and ground state.", "r²SCAN puts the magnetic metals Cr, Fe and Co too low in energy beside many of their compounds, so one that has been made can seem unstable, most of all where that element is among its competing phases.", "r²SCAN can give a metal moments that are too large, or that the real one lacks, and can choose the wrong order."], "caution": "The crystal's structure or ground state is in some doubt; see the notes after the results.", "structure": {"cell": {"a": 2.819, "c": 18.915}, "sites": [["Ti", "1a", 0, 0, 0], ["Ti", "2g", 0, 0, 0.2077], ["Ti", "2g", 0, 0, 0.415], ["Co", "1d", 0.5, 0.5, 0.5], ["Ga", "2h", 0.5, 0.5, 0.1038], ["Ga", "2h", 0.5, 0.5, 0.3105]], "relaxed_in": "r²SCAN", "starting_structure": "a calculated one from the Alexandria database"}, "values": {"is_altermagnet": false, "largest_spin_moment_within_a_sphere_μB": 1.18}, "ground_state": {"method": "r²SCAN", "program": "dft", "energy_above_hull_meV_per_atom": 49, "magnetic_order": "antiferromagnetic", "kind_of_order_is_decided_in_this_method": false}, "notes_on_the_results": {"notes": ["In the calculated order, spins are parallel out to 18.05 Å, and opposed in 1/5 of the Co–Co pairs at 18.91 Å and in all at 19.12 Å. The real crystal's pattern can be another.", "It isn't an altermagnet, since a translation takes one spin's atoms to the other's, which makes the two spins' bands the same at every k-point. None of the orders that were searched is one.", "The remaining notes are on the crystal's structure and ground state.", "The magnetic order is undecided, since the lowest states are too close to rank with confidence."]}}